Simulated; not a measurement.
{"title": "The binding of Ta–O pairs in Al", "host": {"structure": "face-centred cubic", "space_group": "Fm-3m (225)", "sites_in_the_supercell": 108, "its_shortest_side_Å": 12.0}, "method": "Plane-wave PAW DFT in VASP 6.6.1, at 0 K and with no zero-point energy, in one periodic supercell of the ideal crystal. The learned potential PET-MAD proposed starts, and r²SCAN relaxed them. PBEsol and RPBE are single points on those structures, scaled to each one's own volume, and might themselves prefer others. r²SCAN is corrected to a denser k-mesh, on which the other two ran self-consistently. All three share r²SCAN's correction for elastic images. Relaxations were at a fixed lattice, at 420 eV on a 2×2×2 shifted mesh. The pairs' began shaken, and any symmetry that they nearly ended with was then made exact. The guests' values are from final single points at 500 eV, on a 4×4×4 shifted mesh in r²SCAN, with Gaussian smearing of 0.2 eV extrapolated to none. The denser mesh is 6×6×6 shifted, with r²SCAN's density held, so VASP warns of its stress and forces, which aren't used. For the binding at 4.31 Å, the pair and its lone guests were relaxed further, on forces corrected to those final settings, wherever that lowered them. The lone guests are shown after that, and the other pairs' values count from them as they were before it. The potential relaxed 35 placings of the pair, and r²SCAN 3 of those: the nearest few, and the potential's lowest. So a lower form, or a bound one further apart, can have been missed. Sites are compared without the correction for images, with a replaced atom going to the bulk. Alone, Ta was first relaxed without spin, and then given a starting moment in the final point. No lone moment over 0.15 μB lasted, and the pairs ran without spin. A run with spin began with a few cycles of PBEsol+U, which aren't meant to converge, so that its moments started full. No value has a U.", "definitions": "A binding energy is the total energy of the two lone guests' cells, less that of the pair's cell and the perfect one, so it's positive where they attract. It's corrected for each cell's elastic energy with its periodic images, by point dipoles in an anisotropic continuum, from r²SCAN's stresses and stiffness in all three methods. Each guest is on the site that r²SCAN found lowest for it alone, of those listed as tried, and may shift in a pair. Only the lowest place of each sort is given, and another, such as a second kind of void, can lie within 0.03 eV. The host lacks only the atoms that the guests replace. No further vacancy, antisite or third guest takes part, and nothing precipitates, though any of those may lie far lower. Spins are collinear, with no spin–orbit coupling. A relaxation volume is that by which the free crystal would swell, and a moment is that in the atom's own sphere. A guest's neighbours are the host's atoms up to 0.35 Å beyond its nearest. A lone guest's offset of under 0.1 Å from its site may only be left from a shaken start.", "lab_check": "Pairs of a substitutional and an interstitial guest missed our mark against measurements. For O with Ti, V and Ta in Nb, r²SCAN binds too weakly by 0.19, 0.14 and 0.24 eV (27, 25 and 80%), so its mean error is 37% of their mean binding, where the mark was 30%. The signs and the order are right. Those measurements (Lauf and Altstetter, Acta Metall. 27, 1979) rest on a model of trapping in alloys of a few per cent. No other host, and no interstitial but O, was checked.", "known_errors": "The cell's size is probably the largest error. Going from 108 to 256 atoms moved r²SCAN's binding energy of the closest pair by 0.004 eV (2%) for Al–Al in Cu and 0.005 (10%) for Cu–Cu in Al, but by 0.08 (48%) for Ti–O in Al, whose greatest fell by 0.06 (60%). So one of under about 0.1 eV may be the cell's, even where the methods agree. Relaxing at the coarser settings can leave 0.02 eV, which is 20% of a weak binding of 0.1 eV. In five cases, denser meshes moved r²SCAN's by up to 0.024 eV (at most 14% of a case's largest), and the other two methods', with the shared correction, by up to 0.04 (at most 42%). In two, a higher cutoff with harder datasets moved them by up to 0.008 eV (5%). Those tests moved a lone guest's relaxation volume by up to 1.3 Å³ (20%). A harder search with the same potential, from another seed, found no lower pair in 6 of 6 cases. All these tests were in Al or Cu, but for one of the self-consistent mesh in Mo. Halving the smearing moves a binding energy by 0.005 eV on average (5% of a weak one), and by up to 0.025. No second code has repeated these values.", "host's_volume_per_atom_Å³": {"r²SCAN": 15.85, "PBEsol": 16.19, "RPBE": 16.76}, "lone_guests_in_r²SCAN": {"O": {"site": "between the sites", "other_sites_tried_eV_above_it": {"off-centre in a vacancy of Al": 0.64}, "neighbours_Å": "4 Al at 1.86", "Bader_charge": -1.86}}, "pairs": [{"distance_Å": 2.16, "binding_energy_eV": {"r²SCAN": -0.578, "PBEsol": -0.532, "RPBE": -0.536}, "of_which_the_corrections_eV": {"for_images": 0.008, "r²SCAN's_to_the_densest_mesh": 0.051}, "r²SCAN": {"shared_neighbours": 3, "host's_largest_move_Å": 0.17, "Ta": {"neighbours_Å": "3 Al at 2.73, 6 Al at 2.81, 3 Al at 3.07", "off_its_site_Å": 0.16, "Bader_charge": -0.61}, "O": {"neighbours_Å": "3 Al at 1.82", "Bader_charge": -1.76}}}, {"distance_Å": 3.49, "binding_energy_eV": {"r²SCAN": -0.038, "PBEsol": -0.031, "RPBE": -0.038}, "of_which_the_corrections_eV": {"for_images": 0.005, "r²SCAN's_to_the_densest_mesh": 0.027}, "r²SCAN": {"shared_neighbours": 2, "host's_largest_move_Å": 0.21, "Ta": {"neighbours_Å": "2 Al at 2.78, 3 Al at 2.79, 6 Al at 2.82, 1 Al at 2.83", "off_its_site_Å": 0.07, "Bader_charge": -1.01}, "O": {"neighbours_Å": "1 Al at 1.83, 1 Al at 1.86, 2 Al at 1.88", "Bader_charge": -1.86}}}, {"distance_Å": 4.31, "binding_energy_eV": {"r²SCAN": 0.084, "PBEsol": 0.088, "RPBE": 0.082}, "of_which_the_corrections_eV": {"for_images": 0.005, "r²SCAN's_to_the_densest_mesh": 0.031}, "r²SCAN": {"shared_neighbours": 1, "host's_largest_move_Å": 0.16, "Ta": {"neighbours_Å": "1 Al at 2.72, 5 Al at 2.80, 6 Al at 2.81", "off_its_site_Å": 0.01, "Bader_charge": -1.03}, "O": {"neighbours_Å": "3 Al at 1.86, 1 Al at 1.88", "Bader_charge": -1.86}}}], "greatest_binding_energy_of_these_eV": {"r²SCAN": 0.084, "PBEsol": 0.088, "RPBE": 0.082}, "the_methods'_agreement": {"the_closest_form": "repels in r²SCAN, PBEsol and RPBE", "each_method's_lowest_form": "attracts in r²SCAN, PBEsol and RPBE", "methods_that_prefer_another_form_than_r²SCAN's_by_over_0.02_eV": "none"}, "pairing_constant": {"about": "The number of pairs over the product of the lone guests' numbers, all three counted per host atom, in a dilute solution at equilibrium. It's summed over the listed forms that bind, each by its number of orientations, and has no vibrational or magnetic entropy, so it's good only to an order of magnitude at best. It's less sure where a lone guest rattles on its site, as F does in Cu, whose 24 orientations could as well count as one. The guests may not move fast enough to reach it.", "log10_at_100_°C": {"r²SCAN": 2.2, "PBEsol": 2.3, "RPBE": 2.2}, "log10_at_400_°C": {"r²SCAN": 1.7, "PBEsol": 1.7, "RPBE": 1.7}}, "atoms_near_r²SCAN's_lowest_pair_Å": "Ta 0.00 0.00 0.00; O -2.96 -1.01 -2.96; Al -1.92 0.12 -1.92; Al -1.90 -2.07 -4.06; Al -4.06 -2.07 -1.90; Al -4.06 0.05 -4.06; Al 1.98 -0.01 1.98; Al 1.98 1.98 0.01; Al 0.01 1.98 1.98; Al 1.98 -1.99 0.00; Al 0.00 -1.99 1.98; Al -1.98 -1.99 0.03; Al 0.03 -1.99 -1.98; Al -1.98 0.00 1.99; Al 1.99 0.00 -1.98; Al -1.97 2.00 0.03; Al 0.03 2.00 -1.97; Al -1.98 -4.01 -1.98; Al -1.98 2.00 -3.98; Al -3.98 2.00 -1.98; Al -4.02 0.00 0.03; Al 0.03 0.00 -4.02; Al -3.98 -4.01 -3.98; Al -1.99 -0.01 -6.00; Al -6.00 -0.01 -1.99; Al -3.98 -2.01 -6.00; Al -6.00 -2.01 -3.98", "doubts": ["Some of these results are doubtful; see the notes after them."], "notes_on_the_results": {"doubts": ["r²SCAN's binding energy is still +0.08 eV in the farthest form, so further shells, and the guests' periodic images, may matter too.", "At 3.49 Å, the correction to the densest mesh is over half the size of r²SCAN's binding energy, and a denser one could change it again. The methods share that mesh, so their agreement doesn't test it."]}, "run_times": ["a reference's energy against its size, by r²SCAN in VASP (1 atoms): 53 s on 32 vCPUs (AMD EPYC).", "a reference's energy against its size, by PBEsol in VASP (1 atoms): 31 s on 32 vCPUs (AMD EPYC).", "a reference's energy against its size, by RPBE in VASP (1 atoms): 35 s on 32 vCPUs (AMD EPYC).", "a relaxation by r²SCAN at the quick settings, in VASP, 13 runs (108 to 109 atoms): 159 to 790 s each on 32 vCPUs (AMD EPYC, Intel Xeon).", "the strained host, for its stiffness, by r²SCAN in VASP, 6 runs (1 atoms): 191 to 357 s each on 32 vCPUs (AMD EPYC).", "tests of the perfect cell for a distortion and a moment, by r²SCAN in VASP (108 atoms): 1,274 s on 32 vCPUs (AMD EPYC).", "a single point by r²SCAN at the final settings, and on a denser mesh with its density held, in VASP, 10 runs (108 to 109 atoms): 702 to 4,413 s each on 32 vCPUs (AMD EPYC, Intel Xeon).", "a search with the learned potential PET-MAD, 6 runs: 43 to 186 s each on 8 vCPUs (AMD EPYC, Intel Xeon).", "a single point by PBEsol at the final settings, in VASP, 7 runs (108 to 109 atoms): 220 to 1,713 s each on 32 vCPUs (AMD EPYC, Intel Xeon).", "a single point by RPBE at the final settings, in VASP, 7 runs (108 to 109 atoms): 344 to 3,517 s each on 32 vCPUs (AMD EPYC, Intel Xeon)."]}